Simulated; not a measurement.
{"material": "amorphous Sb₃₅Te₆₅", "family": "selector and phase-change alloys", "design": {"base": "Te", "second": "Sb", "second_percent": 35, "third": null, "third_percent": 0, "fourth": null, "fourth_percent": 0}, "nominal_atomic_percent": {"Sb": 35.0, "Te": 65.0}, "method": "One cell of this glass, which learned potentials quenched from the melt and DFT then relaxed. One cell's values scatter about the glass's. The melts were cooled under a load, which was chosen to bring six trial glasses near their measured densities. So fast a quench leaves more disorder than a real glass has, and the composition may really crystallise or unmix. VASP then calculated the cells in r²SCAN+rVV10 at one k-point, without spin. A cell counts as relaxed if no force is over 0.15 eV/Å. A learned potential proposes how the ions follow a strain or a field, and directions in which it slides are pinned. That can leave one cell's modulus a fifth too high. The moduli are Voigt's averages, an upper bound. Neighbours are counted within 0.4 Å of the sum of their covalent radii but not across four-membered rings, and their means are over the atoms. The mean bond length averages each kind of bond's median. The formation energy is from the elements' crystals and molecules, whose runs had their own cutoff and k-meshes, with no correction. The electrons' responses are plain r²SCAN's. The spectrum is of independent electrons on a finer mesh, with the empty bands raised by HSE06's shift. Tauc's line is fitted where α is 100,000 to 400,000 per cm. The index is at 1550 nm, from that spectrum alone. The index leaves out the defects' absorption, below the Tauc gap or under 0.25 eV in r²SCAN. A nearly gapless cell's index can be a fifth from the others'.", "check_against_measurements": {"summary": "Against measurements on chalcogenide films and glasses, this method's mean error, and its root-mean-square error in a change, were: density 3% low and 4% (32 cases, and 1 with no value); Young's modulus 14% low and 20% (32 cases); index 7% high and 11% (18 cases); dielectric constant κ 4% high and 24% (8 cases, and 2 with no value); Tauc gap 22% low and 29% (27 cases). Over amorphous materials of all sorts, they were 1% high and 2% for 50 bond lengths, and 1% high and 13% for 53 coordination numbers. Between like materials the Tauc gap did no better than predicting no change. There were too few cases to judge dielectric constant κ. No formation energy or thermal conductivity was compared.", "properties": {"density": {"bar": "met", "least_change_taken_as_resolved": "10%"}, "Young's modulus": {"bar": "missed, with an error in a change of 20%, against a bar of 13% and 44% for predicting no change", "least_change_taken_as_resolved": "22%"}, "refractive index": {"bar": "missed, with an error in a change of 11%, against a bar of 3.5% and 22% for predicting no change", "least_change_taken_as_resolved": "13%"}, "mean bond length": {"bar": "missed, with an error in a change of 2.7% among films, against a bar of 2% and 22% for predicting no change", "least_change_taken_as_resolved": "4%"}, "mean coordination number": {"bar": "missed, with an error in a change of 13% (15% among films), against a bar of 10% and 69% for predicting no change", "least_change_taken_as_resolved": "17%"}}, "failed": {"Tauc gap, between like materials": "an error in a change of 29%, against a bar of 9% and 24% for predicting no change"}}, "atoms_in_the_cell": {"Sb": 36, "Te": 66}, "density_g_per_cm3": 5.9, "youngs_modulus_gpa": 21.095, "mean_coordination": 2.667, "mean_bond_length_angstrom": 2.901, "formation_energy_ev_per_atom": 0.013, "refractive_index": 5.204, "tauc_gap_ev": 0.553, "bulk_modulus_gpa": 18.436, "shear_modulus_gpa": 8.056, "hse06_gap_between_levels_at_gamma_ev": 0.272, "failures": ["It gave no response to a field. Its gap in r²SCAN is under 0.25 eV, which is too narrow for a finite field."], "structure_from_the_learned_potential": {"cubic_cell_side_angstrom": 15.146, "positions_angstrom": {"Sb": [[13.29, 1.474, 1.455], [2.015, 7.162, 13.926], [2.192, 2.518, 12.917], [14.047, 4.612, 14.488], [5.388, 4.412, 1.032], [12.744, 13.359, 9.306], [6.062, 0.078, 3.036], [3.333, 3.38, 8.934], [10.786, 1.523, 11.365], [6.321, 9.751, 6.564], [11.427, 3.223, 7.52], [1.793, 15.023, 3.819], [4.361, 14.199, 6.37], [3.042, 12.827, 14.084], [2.875, 6.186, 5.518], [8.439, 6.518, 14.981], [7.702, 2.538, 7.822], [8.166, 1.067, 15.1], [2.732, 14.512, 10.052], [7.333, 10.022, 10.694], [5.101, 10.587, 1.912], [13.311, 9.642, 8.758], [14.371, 4.179, 4.233], [11.583, 5.712, 10.772], [11.512, 0.038, 4.203], [14.992, 5.702, 8.534], [9.888, 9.067, 5.187], [6.501, 7.287, 3.569], [8.353, 13.311, 8.349], [4.845, 5.937, 11.799], [15.046, 10.479, 1.141], [11.838, 12.606, 14.948], [7.004, 6.218, 9.844], [0.832, 11.874, 6.986], [10.042, 9.211, 1.222], [14.669, 8.671, 4.856]], "Te": [[5.775, 7.358, 0.537], [2.716, 4.522, 0.224], [13.756, 10.988, 13.486], [2.628, 10.004, 0.294], [0.715, 5.065, 12.251], [12.361, 4.091, 2.124], [7.233, 13.821, 5.774], [7.45, 4.173, 13.776], [8.983, 5.405, 2.518], [3.955, 1.581, 4.628], [5.347, 8.711, 9.101], [4.834, 0.69, 8.674], [11.893, 11.075, 2.275], [6.488, 12.022, 14.871], [11.072, 7.182, 3.354], [4.907, 1.243, 0.674], [8.187, 2.158, 2.569], [13.855, 13.606, 3.775], [1.071, 8.266, 7.196], [8.15, 13.639, 1.386], [5.374, 9.622, 12.896], [2.906, 6.222, 9.66], [0.15, 11.948, 9.787], [3.32, 11.038, 11.671], [9.212, 3.516, 5.676], [0.769, 2.378, 2.654], [14.617, 13.666, 0.948], [11.174, 7.781, 7.868], [9.79, 10.674, 13.829], [4.782, 3.13, 11.607], [5.6, 4.553, 7.55], [8.816, 3.883, 10.075], [5.967, 12.643, 9.889], [1.224, 9.136, 11.751], [11.405, 4.9, 13.495], [13.342, 3.578, 10.04], [1.274, 3.774, 6.68], [13.078, 11.437, 6.319], [4.153, 14.981, 12.48], [4.156, 12.803, 3.386], [0.989, 1.549, 10.371], [7.961, 10.232, 3.272], [11.915, 8.714, 13.977], [5.058, 4.754, 3.978], [8.297, 13.187, 11.753], [1.166, 10.733, 3.863], [13.821, 7.564, 10.889], [1.04, 6.513, 3.356], [12.875, 6.005, 6.521], [0.42, 13.426, 13.163], [4.05, 11.662, 7.775], [7.917, 7.263, 6.215], [10.914, 1.128, 14.638], [10.555, 0.696, 8.59], [11.412, 11.077, 10.263], [14.669, 7.603, 0.192], [14.281, 1.842, 13.945], [8.72, 7.625, 11.732], [2.331, 0.168, 0.791], [10.453, 13.089, 5.778], [1.155, 14.67, 6.844], [4.163, 8.741, 4.486], [8.831, 10.51, 7.963], [12.264, 14.319, 11.936], [8.002, 0.779, 11.572], [13.205, 1.696, 5.863]]}}, "structure_relaxed_by_dft": {"cubic_cell_side_angstrom": 15.332, "positions_angstrom": {"Sb": [[13.269, 1.452, 1.276], [1.942, 7.588, 13.959], [2.226, 2.663, 13.175], [14.414, 4.585, 14.64], [5.242, 4.485, 1.072], [12.737, 13.499, 9.261], [6.288, 15.242, 3.102], [3.361, 3.349, 9.087], [10.937, 1.653, 11.146], [6.498, 9.808, 6.857], [11.523, 3.335, 7.487], [1.793, 0.09, 4.153], [4.356, 14.473, 6.72], [3.02, 12.991, 14.339], [2.957, 6.376, 5.448], [8.613, 6.495, 15.324], [7.662, 2.614, 7.816], [8.31, 1.583, 15.196], [2.845, 14.696, 10.499], [7.43, 9.956, 11.202], [5.514, 10.751, 1.875], [13.378, 9.658, 8.715], [14.61, 4.1, 4.328], [11.949, 5.743, 10.934], [11.903, 15.281, 4.191], [15.099, 5.734, 8.287], [10.296, 9.166, 5.588], [6.634, 7.296, 3.651], [8.59, 13.205, 8.522], [4.619, 6.17, 11.671], [15.105, 10.645, 1.258], [11.739, 12.644, 14.794], [6.932, 6.344, 9.84], [0.961, 12.386, 7.075], [10.177, 9.318, 1.275], [14.89, 8.603, 4.704]], "Te": [[5.95, 7.383, 0.524], [2.622, 4.761, 0.269], [13.862, 10.989, 13.705], [2.43, 10.187, 0.298], [0.743, 5.13, 12.366], [12.619, 4.08, 2.12], [7.107, 13.392, 6.142], [7.871, 4.185, 13.893], [9.168, 5.278, 2.607], [4.198, 1.548, 4.835], [5.345, 9.033, 9.436], [4.991, 0.62, 9.055], [11.759, 11.512, 2.08], [6.698, 12.321, 15.106], [11.385, 7.617, 3.395], [4.944, 1.176, 0.848], [8.35, 2.457, 2.556], [14.256, 13.766, 3.991], [1.076, 8.338, 7.065], [8.304, 13.896, 1.427], [5.283, 9.734, 13.278], [2.767, 6.228, 9.516], [15.26, 12.184, 9.735], [3.418, 11.307, 11.903], [9.238, 3.841, 5.82], [0.825, 2.305, 2.672], [14.907, 13.653, 1.047], [11.313, 7.655, 7.838], [9.874, 10.658, 13.822], [4.785, 3.352, 11.716], [5.542, 4.576, 7.615], [8.687, 3.969, 10.105], [6.469, 12.931, 10.477], [1.317, 9.374, 11.7], [11.804, 4.997, 13.64], [13.616, 3.643, 10.028], [1.249, 3.809, 6.757], [12.616, 11.14, 5.924], [4.282, 15.267, 12.849], [4.588, 12.929, 3.456], [1.058, 1.531, 10.672], [7.883, 10.134, 3.371], [12.095, 8.716, 14.218], [5.032, 4.72, 3.942], [8.456, 13.649, 12.27], [1.135, 10.776, 3.897], [14.019, 7.761, 10.911], [1.041, 6.47, 3.287], [12.989, 5.923, 6.146], [0.381, 13.558, 13.475], [3.608, 11.817, 7.776], [7.821, 7.308, 6.356], [11.08, 1.233, 14.666], [10.474, 0.801, 8.471], [11.595, 11.152, 10.334], [14.77, 7.649, 0.069], [14.612, 1.76, 14.006], [8.594, 7.427, 12.01], [2.424, 0.004, 1.107], [10.663, 13.14, 5.794], [1.356, 15.211, 7.166], [4.311, 8.766, 4.475], [8.934, 10.313, 8.364], [12.481, 14.677, 11.792], [8.171, 1.045, 11.743], [13.354, 1.698, 5.967]]}}, "run_times": ["melt and quench on a learned NEP in LAMMPS, and an anneal on PET-MAD-S 1.6, 6 runs (97 to 102 atoms): 1,149 to 1,342 s each on 4 vCPUs (AMD EPYC).", "r²SCAN+rVV10 relaxation in VASP, 6 runs (97 to 102 atoms): 939 to 1,903 s each on 16 vCPUs (AMD EPYC, Intel Xeon).", "a step, with no result, 4 runs: 70 to 132 s each on 16 vCPUs (AMD EPYC, Intel Xeon).", "r²SCAN+rVV10 elastic constants in VASP, 6 runs (97 to 102 atoms): 993 to 1,885 s each on 16 vCPUs (AMD EPYC, Intel Xeon).", "HSE06 levels in VASP, 4 runs (97 to 102 atoms): 180 to 249 s each on 16 vCPUs (AMD EPYC, Intel Xeon).", "r²SCAN optical spectrum in VASP, 4 runs (97 to 102 atoms): 774 to 1,407 s each on 16 vCPUs (AMD EPYC)."]}